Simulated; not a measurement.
{"formula": "La2CoMnO6", "space_group": "R-3", "property": "surface energy and band edges", "of": {"face": "(1 0 -1 1)", "termination": "half a plane of Co, with O at 0.88 Å beneath it as cut"}, "method": {"name": "r²SCAN+U (U = 2.3 eV on Co and 1.7 eV on Mn) on a slab", "program": "dft", "known_error": "Magnets with a gap are untested, and on ten faces of other crystals ionisation energies were on average 0.8 eV too low in r²SCAN and 0.4 eV off in HSE06, and up to 1.7 and 1.1 too low. No slab in those tests had a U."}, "notes": ["The slab was started in the crystal's magnetic order, and no other was tried at the face.", "The band edges are the crystal's own, and leave out the face's states in the gap.", "The moments are sizes, for each element's outermost atoms, however deep those lie. Each is within a sphere whose radius is about 0.4 of its atom's shortest bond, so a change in that bond at the face changes the value by that alone.", "The cut leaves half of one plane on each side, and a face that ends in a whole plane can have very different values.", "The cut breaks 15.3 La–O (2.42 to 2.79 Å) and 11.5 Co–O (2.05 Å) bonds per nm², for the two new faces together.", "The slab is bare and stoichiometric. A learned potential (PET-OMat) chose its cut and starting positions, from which r²SCAN+U relaxed it, with its middle held. A reconstruction may have been missed.", "The remaining notes are on the crystal's structure and ground state.", "In our tests on oxides, the gap in r²SCAN with a U missed measured ones by 0.5 eV on average, and was about as often too wide as too narrow.", "r²SCAN+U can choose the wrong magnetic order, or give one to a crystal that really has none."], "caution": "Some of these results are doubtful; see the notes after them.", "structure": {"cell": {"a": 5.541, "c": 13.311}, "sites": [["La", "6c", 0, 0, 0.2511], ["Co", "3a", 0, 0, 0], ["Mn", "3b", 0, 0, 0.5], ["O", "18f", 0.0142, 0.444, 0.2481]], "relaxed_in": "r²SCAN+U (U = 2.3 eV on Co and 1.7 eV on Mn)", "starting_structure": "a calculated one from the Open Quantum Materials Database", "slab": {"atoms": 100, "thickness_A": 22.6, "surface_cell": {"a": 5.54, "b": 9.43, "gamma": 90.0}}}, "values": {"surface_energy_J_per_m2": 1.54, "ionisation_energy_eV": 4.15, "electron_affinity_eV": 2.55, "gap_at_face_eV": 1.39, "empty_surface_states_below_conduction_bottom_eV": 0.21, "tensile_surface_stress_averaged_over_directions_N_per_m": -0.2, "outer_atoms_move_out_from_slab_middle_A": {"Co": -0.43}, "moment_within_spheres_of_topmost_atoms_μB": {"Co": 2.3, "Mn": 2.62}, "their_moment_within_spheres_in_the_crystal_μB": {"Co": 2.52, "Mn": 2.76}}, "ground_state": {"method": "r²SCAN+U", "program": "dft", "energy_above_hull_meV_per_atom": 0, "magnetic_order": "ferromagnetic"}, "notes_on_the_results": {"notes": ["Those differ slightly, which adds to the error of any difference between the runs, and can by itself fail a check.", "A calculation of the band edges in HSE06 failed.", "The surface stress isn't converged with thickness: a thinner slab gives 0.1 N/m.", "In the slab's middle, the orbitals that have a U started from the crystal's own filling. Near its faces they went on from a thinner slab's, which had started from that too. The free atoms were slightly shaken. Some or all of the outer Co ions ended in another filling than the crystal's. The outer ions' other fillings weren't searched, and one may lie lower."]}, "run_times": {"this_property": ["The learned potential PET-OMat, first guess at the structure, which DFT may not use (10 atoms): 12 s on 4 vCPUs (AMD EPYC).", "The learned potential PET-OMat, screening and relaxations of candidate slabs, 3 runs (at most 96 atoms): from 1.9 min (1 face) to 5.2 min (13 faces) on 16 vCPUs (AMD EPYC), summing to 8.9 min.", "r²SCAN+U relaxation in a fixed cell, 9 runs (spin-polarised): from 18 s (10 atoms, 108 k-points, 5 steps) to 5.4 min (100 atoms, 6 k-points, cell with vacuum, 7 steps) on 16 vCPUs (AMD EPYC), summing to 23 min.", "r²SCAN+U single point, 2 runs (10 atoms, 108 k-points, spin-polarised): 19 s each on 4 vCPUs (AMD EPYC).", "r²SCAN+U single point, 10 runs (spin-polarised): from 18 s (20 atoms, 72 k-points) to 5.2 min (100 atoms, 12 k-points, cell with vacuum) on 16 vCPUs (AMD EPYC), summing to 13 min.", "r²SCAN+U single point with band energies, 3 runs (12 k-points, spin-polarised, cell with vacuum): from 4.0 min (60 atoms, bands at 29 k-points) to 9.8 min (100 atoms, bands at 22 k-points) on 16 vCPUs (AMD EPYC), summing to 19 min.", "r²SCAN+U single point with band energies (10 atoms, 4×4×4 k-mesh, bands at 1 k-point, spin-polarised): 10 s on 4 vCPUs (AMD EPYC).", "HSE06 single point with band energies (10 atoms, 4×4×4 k-mesh, bands at 2 k-points, spin-polarised): 77 s on 16 vCPUs (AMD EPYC).", "PBEsol+U single point, 2 runs (10 atoms, 3×3×3 k-mesh, spin-polarised): 6 to 7 s each on 4 vCPUs (AMD EPYC).", "PBEsol+U search for the lowest filling of the orbitals (10 atoms, 3×3×3 k-mesh, spin-polarised, light settings): 30 s on 4 vCPUs (AMD EPYC).", "HSE06 single point with band energies (10 atoms, 4×4×4 k-mesh, bands at 2 k-points, spin-polarised): 31 s on 16 vCPUs (AMD EPYC).", "HSE06 single point, 2 runs (40 atoms, 6 k-points, spin-polarised, cell with vacuum): 2.2 to 3.4 h each on 16 vCPUs (AMD EPYC).", "HSE06 single point, with its SCF unconverged, 2 runs (60 atoms, 6 k-points, spin-polarised, cell with vacuum): 16 to 54 min each on 16 vCPUs (AMD EPYC).", "Together these used 126 vCPU-hours.", "These runs were for 3 cuts of its faces together."]}}